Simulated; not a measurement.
{"formula": "Sn2GeS4", "space_group": "P2_1/m", "property": "Mössbauer parameters", "of": {"nucleus": "119Sn"}, "method": {"name": "r²SCAN+rVV10", "program": "dft", "known_error": "In our tests its isomer shifts missed 27 measured ones by 0.12 mm/s on average, and its splittings were typically a quarter off, and too large for tin(II)."}, "notes": ["The parameters are for atoms at rest. Velocities are for the γ ray of 23.87 keV. The splitting has the sign of eQVzz, for the excited level's tabulated quadrupole moment Q of −132 mb (Stone, IAEA, INDC(NDS)-0833, 2021). A site's number counts its element's sites in the structure's order.", "The isomer shift is against CaSnO₃ or SnO₂, from the density at the nucleus by a straight line that is fitted to the measured shifts of 27 sites. How well it ranks similar crystals hasn't been tested.", "Spin–orbit coupling is left out, which can move the gradients at and beside Sn. In our tests it moved some heavy elements' by next to nothing, and Bi's in Bi₂Se₃ by over half.", "Where the asymmetry is near 1, the signs and Vzz's axis say little.", "The remaining notes are on the crystal's structure and ground state.", "The gap in r²SCAN+rVV10 is typically 20 to 30% too narrow, by our tests."], "structure": {"cell": {"a": 6.607, "b": 6.518, "c": 8.371, "beta": 107.05}, "sites": [["Sn", "2e", 0.2164, 0.25, 0.4312], ["Sn", "2e", 0.2767, 0.25, 0.9392], ["Ge", "2e", 0.6954, 0.25, 0.2841], ["S", "2e", 0.874, 0.25, 0.5521], ["S", "2e", 0.9338, 0.25, 0.1452], ["S", "4f", 0.4696, 0.5059, 0.2057]], "relaxed_in": "r²SCAN+rVV10", "starting_structure": "a calculated one from the Alexandria database"}, "values": {"sites": {"Sn1": {"isomer_shift_mm_per_s": 3.62, "quadrupole_splitting_mm_per_s": 2.04, "Vzz_1e21_V_per_m2": 21.4, "asymmetry": 0.98}, "Sn2": {"isomer_shift_mm_per_s": 3.65, "quadrupole_splitting_mm_per_s": 0.4, "Vzz_1e21_V_per_m2": -4.69, "asymmetry": 0.43, "Vzz_axis": "at 41° to its shortest bond (to S)"}}, "mean_isomer_shift_mm_per_s": 3.63}, "ground_state": {"method": "r²SCAN+rVV10", "program": "dft", "energy_above_hull_meV_per_atom": 56, "magnetic_order": "none"}, "notes_on_the_results": {"notes": ["At Sn1 the asymmetry is so near 1 that the quadrupole splitting and Vzz have no sign.", "By Löwdin's projections, Sn1's valence shell holds 1.88 s and 1.58 p electrons, of which the p orbital along the axis of Vzz holds 0.43 electrons, and the two across it 0.58 each on average; Sn2's valence shell holds 1.88 s and 1.59 p electrons, of which the p orbital along the axis of Vzz holds 0.56 electrons, and the two across it 0.52 each on average. These counts move charge from anions to cations, so they compare only between sites with like neighbours, and to about 0.03 electron. In our tests an imbalance of under 0.2 electron followed the gradient poorly. In a few test crystals an s electron was worth about +3.6 mm/s of shift, and a p electron −0.4.", "The remaining notes are on the crystal's structure and ground state.", "Another structure of this formula, one built by analogy with a form of Sn₂SiS₄, in space group P2_1/c, lies 34 meV per atom below the crystal."]}, "run_times": {"this_property": ["r²SCAN+rVV10 single point with electric field gradients (14 atoms, 120 k-points): 7 s on 16 vCPUs (AMD EPYC).", "r²SCAN+rVV10 single point (14 atoms, 120 k-points): 23 s on 16 vCPUs (Intel Xeon).", "Together these used 8.0 vCPU-minutes."]}}